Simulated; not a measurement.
{"formula": "BiVO4", "space_group": "I4_1/a", "property": "point defect", "of": {"defect": "Sn on Bi's site"}, "method": {"name": "r²SCAN supercell at one k-point, searched from several starting structures in PBEsol, relaxed in VASP, given its energies by single points in our DFT code, corrected for its size, and set against HSE06's band edges", "program": "VASP 6.6.1 for the supercells' structures, with our DFT code for their energies, our DFT code for the band edges and the permittivity, and pydefect 0.10.1 for the correction", "known_error": "Twenty donors' levels were 0.15 eV from measured ones on average, but the seven deeper than 0.1 eV were 0.4 off and the worst 1.4; formation energies were 0.5 eV off for Schottky and Frenkel pairs, nearly all in halides, and a like calculation of neutral oxygen vacancies was 0.8 eV off. All those tests but the oxygen vacancies' had VASP's energies for the supercells, and not our DFT code's. The cells weren't relaxed again in our DFT code, which would usually change the energies only slightly. A capture's relaxation and emission peak are more sensitive to that."}, "notes": ["Charges from +1 to −1 were calculated, in a supercell of 60 atoms whose images lie 10.0 Å apart. There, at one mean-value k-point, away from Γ, VASP relaxed seven defect structures with PBEsol, and then, with r²SCAN, the best at each charge that the defect held. A relaxation stops, often at its first step in the second functional, once it is predicted to gain under 4 meV more in the first or 8 meV in the second, and that gain is counted. One that runs out of steps may have up to 50 meV left. The size correction (after Kumagai and Oba) uses a static permittivity of 67 to 90 by axis.", "Only the nearest neighbours are listed, so longer bonds may be left out. In such a compound of Bi and V, HSE06's gap may be too wide as well as too narrow, and the levels' depths err with it. The edges' error also passes into the formation energies of charged states, and of those with a shallow or localised carrier.", "The remaining notes are on the crystal's structure and ground state.", "With spin–orbit coupling a gap in r²SCAN is usually too narrow, so it needn't be nearer the real one than the gap without."], "caution": "Some of these results are doubtful; see the notes after them.", "structure": {"origin_choice": 2, "cell": {"a": 5.121, "c": 11.621}, "sites": [["Bi", "4a", 0, 0.25, 0.125], ["V", "4b", 0, 0.25, 0.625], ["O", "16f", 0.1391, 0.0011, 0.7037]], "relaxed_in": "r²SCAN", "starting_structure": "a calculated one from the Materials Project"}, "values": {"host_band_gap_eV": 3.29, "stable_charges": [1, -1], "transition_levels": [{"charges": "+1/-1", "above_valence_band_eV": 2.09, "below_conduction_band_eV": 1.2}], "formation_energy_with_fermi_level_at_valence_band_top_eV": {"+1": -0.72, "0": 1.63, "-1": 3.45}, "formation_energy_with_fermi_level_in_mid_gap_eV": 0.92, "growth_for_these_energies": {"favours_the_defect": "most", "chemical_potentials_from_elements_at_0_K_eV": {"Sn": -1.71, "Bi": -0.92}, "in_equilibrium_with": ["solid SnO₂ from the Materials Project", "solid V₉O₁₇", "solid V₆O₁₃ from the Materials Project"]}, "capture_of_a_carrier": {"charge_before": -1, "captures": "hole", "zero_phonon_line_eV": 1.82, "relaxation_energy_eV": 0.75, "mean_phonon_energy_meV": 54, "huang_rhys_factor": 14.1, "classical_barrier_to_nonradiative_capture_eV": 0.38, "emission_peak_if_radiative_eV": 1.07, "emission_width_at_300_K_eV": 0.54}}, "ground_state": {"method": "r²SCAN", "program": "our DFT code", "energy_above_hull_meV_per_atom": 0, "magnetic_order": "none"}, "notes_on_the_results": {"notes": ["Aligned by the mean electrostatic potential, HSE06's valence-band top lies 0.46 eV below r²SCAN's, and its conduction-band bottom 0.42 eV above r²SCAN's, whose gap is 2.41 eV with the supercell's settings. These values leave out spin–orbit coupling, which narrows the ground state's gap by 0.14 eV. Unless it is said below, a deep level stays put while those edges move, so its depth changes by that edge's shift.", "The formation energies and levels are from single points in our DFT code with r²SCAN, at the same k-point, on the structures that VASP relaxed: the perfect cell's and the defect's at charges of +1, 0 and −1. The elements' energies are our DFT code's too, as the chemical potentials are. The structures, the spins, the orbitals that decide which states count and the relaxation that follows a capture are VASP's. So are r²SCAN's own gap and band edges above.", "The level (+1/−1) takes more than one electron at once (negative U), and there the charge 0 lies 0.27 eV higher.", "At a charge of −1, it has 8 O at 2.46 to 2.54 Å, where Bi had 8 O at 2.43 to 2.47 Å. At a charge of +1, it has 8 O at 2.18 to 2.37 Å, where Bi had 8 O at 2.43 to 2.47 Å.", "At a charge of −1 the defect can capture a hole from the valence-band top, which frees 1.82 eV. The atoms then move, by 2.5 amu^½ Å in mass-weighted distance, and give 0.75 eV to phonons, so the emission peaks at 1.07 eV. Of that relaxation, 0.26 eV is the correction for the cell's size, mostly for the ions' polarisation beyond it. The motion and its forces are only those within the cell. By the forces that set off that motion, the phonons' mean energy is 54 meV, and so the Huang–Rhys factor is 14. That makes the band 0.47 eV wide at half its height in the cold, and 0.54 eV at 300 K. The two states' parabolas cross 0.38 eV up, which is the classical barrier to capture without light. Any error in HSE06's gap passes into these energies. This capture is at the level (0/−1), 1.82 eV above the valence-band top and 1.47 eV below the conduction-band bottom. That isn't among the levels above, since the state at a charge of 0 misses being stable by 0.27 eV where it comes nearest. In that state, with one unpaired electron and 32% of the atoms' spin on one Sn, it has 8 O at 2.30 to 2.43 Å, where Bi had 8 O at 2.43 to 2.47 Å. Stiff modes rule the phonons' mean energy, so the Huang–Rhys factor is a lower bound. In our tests in GaN, this method's emission peaks were 0.15 to 0.9 eV too low.", "O₂ is taken as no richer than at 1000 K and 1 bar, and all else is at 0 K. With the Fermi level less than 0.72 eV above the valence-band top its energy is below zero, so it would form until it had pushed the Fermi level back.", "The remaining notes are on the crystal's structure and ground state.", "The crystal's relaxation began in space group C2/c with 12 atoms in the primitive cell, and ended within 0.03 Å of the higher symmetry of space group I4_1/a.", "Without spin–orbit coupling, a wide gap in r²SCAN of an oxide of Bi is typically within about 10% of the measured edge of absorption."]}, "run_times": {"this_property": ["Our DFT code, r²SCAN single point, 6 runs: from 6 s (12 atoms, 75 k-points) to 48 s (60 atoms, 1 k-point, spin-polarised) on 4 vCPUs, summing to 2.7 min.", "Our DFT code, r²SCAN single point with band energies (12 atoms, 75 k-points, bands at 125 k-points): 9 s on 16 vCPUs (AMD EPYC).", "Our DFT code, r²SCAN single point with band energies (12 atoms, 128 k-points, bands at 4 k-points): 12 s on 4 vCPUs (AMD EPYC).", "Our DFT code, HSE06 single point with band energies (12 atoms, 75 k-points, bands at 7 k-points): 92 s on 16 vCPUs (AMD EPYC).", "Our DFT code, r²SCAN DFPT Γ-point phonons, permittivity and Born charges with their ground state (12 atoms, 96 k-points, further k-points of its own for the field's response): 28 s on 16 vCPUs (AMD EPYC).", "Our DFT code, r²SCAN DFPT Γ-point phonons with their ground state (12 atoms, 384 k-points): 54 s on 16 vCPUs (AMD EPYC).", "pydefect, finite-size charge corrections, 7 runs: 2 to 3 s each on 4 vCPUs (AMD EPYC), summing to 19 s.", "Its runs, timed or not, include those on the perfect crystal, and any on an element, but not those behind its hull of competing phases."]}}